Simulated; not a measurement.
{"formula": "In7GaO12", "space_group": "C2/c", "property": "relaxed structure and formation energy", "method": {"name": "r²SCAN", "program": "dft", "known_error": "On oxides and halides in our tests, it missed measured formation enthalpies by 0.07 eV per atom and volumes by 1% on average. Its competing phases and elements may have used one too. Put on one zero, their energies agreed within 0.13 meV per atom in nine of ten, but about one magnetic run in fifty ended in another state."}, "notes": ["A learned potential took the relaxation's first steps, and DFT finished it. No distortion of lower symmetry was looked for, except any that an order of spins or orbitals brings, so the crystal may be unstable against one.", "The hull is built from a list of measured and predicted phases of these elements, in the same method. Most of those were relaxed by a learned potential and then loosely by DFT, which in a few left the potential's cell as it was.", "A label such as In1 counts that element's sites, in the structure's order.", "The formation energy is relative to tetragonal In, α-Ga and O₂ molecules.", "Our list of phases has no other structure of this formula, so none was compared.", "The gap of an oxide of Zn, Cd, In or tetravalent Sn in r²SCAN is often half the real one."], "structure": {"cell": {"a": 14.171, "b": 10.045, "c": 10.043, "beta": 134.84}, "sites": [["In", "4a", 0, 0, 0], ["In", "4e", 0, 0.2204, 0.25], ["In", "4e", 0, 0.7093, 0.25], ["In", "8f", 0.2148, 0.2512, 0.7178], ["In", "8f", 0.2446, 0.4973, 0.5299], ["Ga", "4b", 0, 0.5, 0], ["O", "8f", 0.0841, 0.3729, 0.4545], ["O", "8f", 0.098, 0.1341, 0.7419], ["O", "8f", 0.1269, 0.3665, 0.0392], ["O", "8f", 0.1336, 0.4155, 0.7617], ["O", "8f", 0.1346, 0.1396, 0.2293], ["O", "8f", 0.1398, 0.0983, 0.5065]], "relaxed_in": "r²SCAN", "before_relaxation": {"source": "an ordered model of a disordered alloy, made by putting other elements into a structure from the Materials Project or the Crystallography Open Database and relaxing it with the learned potential PET-OMat", "space_group": "C2/c", "cell": {"a": 14.39, "b": 10.188, "c": 10.188, "beta": 134.92}, "sites": [["In", "4a", 0, 0, 0], ["In", "4e", 0, 0.2203, 0.25], ["In", "4e", 0, 0.7101, 0.25], ["In", "8f", 0.2151, 0.2512, 0.7177], ["In", "8f", 0.2449, 0.4974, 0.5297], ["Ga", "4b", 0, 0.5, 0], ["O", "8f", 0.0846, 0.3724, 0.455], ["O", "8f", 0.0981, 0.1342, 0.7412], ["O", "8f", 0.1275, 0.3668, 0.0391], ["O", "8f", 0.1335, 0.4147, 0.7619], ["O", "8f", 0.1348, 0.1394, 0.2296], ["O", "8f", 0.1393, 0.0981, 0.5057]]}}, "values": {"formation_energy_eV_per_atom": -1.862, "energy_above_hull_meV_per_atom": 19, "cohesive_energy_eV_per_atom": 4.55, "band_gap_eV": 1.71, "gap_is_direct": false, "least_direct_gap_eV": 1.73, "density_g_per_cm3": 6.98, "volume_Å3_per_atom": 12.67, "magnetic_order": "none", "dimensions_of_bonding": 3, "is_polar": false, "nearest_neighbours_Å": {"Ga–O": 2.01, "In–O": 2.11}, "neighbours": {"In1, In2, In3, In4 and In5": "6 O at 2.11 to 2.24 Å", "Ga": "6 O (2 at 2.01 and 4 at 2.05 Å) [GaO₆ octahedron, angles 82 to 98°]", "O1, O3 and O4": "1 Ga at 2.01 to 2.05 Å and 3 In at 2.13 to 2.24 Å", "O2, O5 and O6": "4 In at 2.11 to 2.21 Å"}, "shortest_distances_of_other_pairs_Å": {"In–Ga": 3.26, "In–In": 3.27}, "lowest_mixture_of_other_formulas": [{"formula": "In2O3", "space_group": "Ia-3", "share_of_atoms": 0.75, "formation_energy_eV_per_atom": -1.851, "structure_is_from": "the Materials Project"}, {"formula": "InGaO3", "space_group": "P6_3/mmc", "share_of_atoms": 0.25, "formation_energy_eV_per_atom": -1.971, "structure_is_from": "the Materials Project"}], "energy_above_that_mixture_meV_per_atom": 19}, "notes_on_the_results": {"notes": ["Through its 6 O, each In shares edges with 4 to 6 In and 0 to 2 Ga, and corners with 4 to 6 In (In–O–In 119 to 129°) and 0 to 2 Ga. Through its 6 O, Ga shares edges with 6 In, and corners with 6 In.", "No moments survive from a start with parallel spins.", "The band gap is indirect, from a point near k = (0, 0, 0.3) to Γ. At their nearest, the two edges' k-points lie 0.26 Å⁻¹ apart. The least direct gap lies at Γ. Here k is in the reciprocal axes of the conventional cell."]}, "run_times": {"relaxation_and_ground_state": ["The learned potential PET-MAD, first guess at the structure, which DFT may not use (40 atoms): 13 s on 4 vCPUs (Intel Xeon).", "r²SCAN single point, 2 runs (40 atoms): 15 s (72 k-points) and 18 s (24 k-points, spin-polarised) on 16 vCPUs (AMD EPYC).", "r²SCAN relaxation (40 atoms, 24 k-points, 4 steps): 10 s on 16 vCPUs (AMD EPYC).", "r²SCAN single point with band energies, 2 runs (40 atoms, 24 k-points): 14 s (bands at 15 k-points) and 20 s (bands at 69 k-points) on 16 vCPUs (AMD EPYC).", "Together these used 21 vCPU-minutes."]}}